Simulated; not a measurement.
{"formula": "C13H10FNO", "space_group": "P2_1", "property": "relaxed structure and formation energy", "method": {"name": "r²SCAN+rVV10", "program": "dft", "known_error": "On molecular and organic crystals with hydrogen in our tests, none with a Hubbard U, it put 14 formation energies 0.1 eV per atom below their measured enthalpies, and made volumes 5% too small, on average. Its competing phases and elements may have used any of our builds. Put on one zero, their energies agreed within 0.13 meV per atom in nine of ten, but about one magnetic run in fifty ended in another state."}, "notes": ["The hull is built from a list of measured and predicted phases of these elements, in the same method. Most of those were relaxed by a learned potential and then loosely by DFT, which in a few left the potential's cell as it was.", "The formation energy leaves out zero-point energy, which matters with so much hydrogen, and in our tests those of compounds rich in N–H bonds lay 0.06 to 0.19 eV per atom below their measured enthalpies.", "The cohesive energy is relative to free atoms, and not to free molecules.", "An organic compound can lie far above the hull and still keep, since its bonds change only over high barriers.", "The groups are judged by their atoms' distances, and leave out bonds to metals.", "A label such as C1 counts that element's sites, in the structure's order.", "The formation energy is relative to graphite, H₂ molecules, O₂ molecules, N₂ molecules and F₂ molecules.", "Our list of phases has no other structure of this formula, so none was compared.", "In a crystal of molecules, the gap in r²SCAN+rVV10 was typically 35 to 45% narrower than by G₀W₀ in our tests."], "values": {"formation_energy_eV_per_atom": -0.17, "energy_above_hull_meV_per_atom": 225, "cohesive_energy_eV_per_atom": 5.25, "band_gap_eV": 2.88, "gap_is_direct": false, "least_direct_gap_eV": 3.05, "density_g_per_cm3": 1.49, "volume_Å3_per_atom": 9.23, "magnetic_order": "none", "covalent_groups_of_non_metals_per_formula_unit": {"C13H10FNO": 1}, "dimensions_of_bonding": 0, "is_polar": true, "nearest_neighbours_Å": {"H–N": 1.01, "C–H": 1.08, "C–O": 1.23, "C–F": 1.35, "C–C": 1.38}, "neighbours": {"C1, C2, C3, C4, C7, C8, C9, C12 and C13": "1 H at 1.08 to 1.09 Å and 2 C at 1.38 to 1.40 Å (C–C–C 119 to 122°)", "C5": "2 C at 1.40 Å and 1 N at 1.40 Å", "C6": "1 F at 1.35 Å and 2 C at 1.38 and 1.39 Å", "C10": "3 C (1 at 1.39, 1 at 1.40 and 1 at 1.50 Å)", "C11": "1 O at 1.23 Å, 1 N at 1.36 Å and 1 C at 1.50 Å", "H1": "1 N at 1.01 Å, facing 1 F at 2.05 Å (N–H···F 124°)", "H2, H3, H4, H5, H6, H7, H8, H9 and H10": "1 C at 1.08 to 1.09 Å", "O": "1 C at 1.23 Å", "N": "1 H at 1.01 Å and 2 C at 1.36 and 1.40 Å (C–N–C 127°)", "F": "1 C at 1.35 Å"}, "lowest_mixture_of_other_formulas": [{"formula": "C", "share_of_atoms": 0.462}, {"formula": "NH4F", "space_group": "P-43m", "share_of_atoms": 0.231, "formation_energy_eV_per_atom": -0.962, "structure_is_from": "our own calculations"}, {"formula": "CH4", "space_group": "I-43m", "share_of_atoms": 0.192, "formation_energy_eV_per_atom": -0.258, "structure_is_from": "the Materials Project"}, {"formula": "H2O", "space_group": "R-3", "share_of_atoms": 0.115, "formation_energy_eV_per_atom": -1.067, "structure_is_from": "the Materials Project"}], "energy_above_that_mixture_meV_per_atom": 225}, "structure": {"cell": {"a": 5.447, "b": 6.122, "c": 14.561, "beta": 98.57}, "sites": [["C", "2a", -0.01, 0, 0.1751], ["C", "2a", 0.0332, 0.6927, 0.8756], ["C", "2a", 0.1424, 0.2474, 0.0677], ["C", "2a", 0.1825, 0.169, 0.4348], ["C", "2a", 0.1921, 0.8613, 0.1714], ["C", "2a", 0.1996, 0.3471, 0.3778], ["C", "2a", 0.3396, 0.1062, 0.0626], ["C", "2a", 0.3551, 0.0016, 0.4359], ["C", "2a", 0.3672, 0.9144, 0.1142], ["C", "2a", 0.3811, 0.3671, 0.3204], ["C", "2a", 0.4123, 0.5525, 0.2562], ["C", "2a", 0.4454, 0.6979, 0.6753], ["C", "2a", 0.457, 0.5169, 0.619], ["H", "2a", 0.0469, 0.6322, 0.2509], ["H", "2a", 0.0374, 0.1647, 0.4781], ["H", "2a", 0.1476, 0.4532, 0.782], ["H", "2a", 0.124, 0.3981, 0.0281], ["H", "2a", 0.1877, 0.8015, 0.8704], ["H", "2a", 0.3442, 0.8609, 0.4804], ["H", "2a", 0.3006, 0.7148, 0.7182], ["H", "2a", 0.3216, 0.387, 0.6186], ["H", "2a", 0.4771, 0.1451, 0.0185], ["H", "2a", 0.5236, 0.8082, 0.1114], ["O", "2a", 0.3841, 0.0867, 0.7681], ["N", "2a", 0.2065, 0.6735, 0.2272], ["F", "2a", 0.0328, 0.51, 0.3814]], "relaxed_in": "r²SCAN+rVV10", "before_relaxation": {"source": "a measured one from the Crystallography Open Database", "space_group": "P2_1", "cell": {"a": 5.421, "b": 6.258, "c": 15.534, "beta": 97.45}, "sites": [["C", "2a", 0.0081, 0, 0.1759], ["C", "2a", 0.0147, 0.6791, 0.8761], ["C", "2a", 0.1541, 0.2162, 0.0662], ["C", "2a", 0.1835, 0.2167, 0.436], ["C", "2a", 0.1965, 0.859, 0.1713], ["C", "2a", 0.2025, 0.3831, 0.3787], ["C", "2a", 0.3405, 0.0718, 0.0621], ["C", "2a", 0.3445, 0.0517, 0.4355], ["C", "2a", 0.3625, 0.8942, 0.1134], ["C", "2a", 0.372, 0.3884, 0.3208], ["C", "2a", 0.409, 0.5642, 0.2576], ["C", "2a", 0.4655, 0.7168, 0.6767], ["C", "2a", 0.4805, 0.5479, 0.6203], ["H", "2a", 0.06, 0.645, 0.25], ["H", "2a", 0.0636, 0.2181, 0.4737], ["H", "2a", 0.1065, 0.4754, 0.7856], ["H", "2a", 0.1408, 0.3368, 0.031], ["H", "2a", 0.1439, 0.7751, 0.8723], ["H", "2a", 0.3359, 0.9388, 0.4739], ["H", "2a", 0.3438, 0.7154, 0.7138], ["H", "2a", 0.3723, 0.4325, 0.6204], ["H", "2a", 0.4552, 0.095, 0.0234], ["H", "2a", 0.49, 0.797, 0.109], ["O", "2a", 0.3848, 0.0967, 0.7654], ["N", "2a", 0.2056, 0.6782, 0.2286], ["F", "2a", 0.0478, 0.5515, 0.3835]]}}, "measured": ["Measured at 290 K: a = 5.421 Å, b = 6.258 Å, c = 15.534 Å and β = 97.45° (CrystEngComm, 2008; COD 7201553). The relaxed volume is 8.1% smaller. In the measured cell, the relaxed fractional coordinates put every atom but H within 0.29 Å of its measured place, and every H within 0.47 Å. A measured place of H is often rough, above all where it was found with X-rays, which hardly see H and put it too near the atom that it is bonded to. One C atom's 2 nearest C in the measured crystal lie at a mean of 1.36 Å, and in the relaxed one the same atoms lie at a mean of 1.40 Å. Either the calculation or the measurement may be at fault, since published coordinates are often much less sure than the cell."], "notes_on_the_results": {"notes": ["DFT reaches this structure both by itself and after a learned potential has taken the relaxation's first steps. No distortion of lower symmetry was looked for, except any that an order of spins or orbitals brings, so the crystal may be unstable against one.", "Its volume ends 8% smaller and its cell's c ends 6% shorter than in the measured structure from which it began. The calculation leaves out thermal and zero-point expansion.", "The strongest bonds, judged by their lengths, form separate C₁₃H₁₀ONF groups, and the shortest contact between those is H–H at 2.09 Å. Between atoms other than H it is O–F at 2.94 Å.", "The NH₄F in the mixture lies 11 meV per atom below a measured form, which is in space group P6_3mc (COD 2107259).", "No moments survive from a start with parallel spins.", "The band gap is indirect, from Γ to a point near k = (0.49, 0.37, −0.48). The least direct gap lies at the zone-boundary point k = (0.5, 0, −0.5). Here k is in the reciprocal axes of the conventional cell."]}, "run_times": {"relaxation_and_ground_state": ["The learned potential PET-MAD, first guess at the structure, which DFT may not use (52 atoms): 33 s on 4 vCPUs (Intel Xeon).", "r²SCAN+rVV10 single point, 2 runs (52 atoms, 24 k-points, spin-polarised): 19 to 24 s each on 16 vCPUs (Intel Xeon).", "r²SCAN+rVV10 relaxation, 5 runs (52 atoms): from 9 s (12 k-points, 2 steps) to 64 s (12 k-points, 11 steps) on 16 vCPUs, summing to 2.1 min.", "r²SCAN+rVV10 single point with band energies, 3 runs (52 atoms, 24 k-points): from 14 s (bands at 15 k-points) to 36 s (bands at 36 k-points) on 16 vCPUs, summing to 66 s.", "Together these used 65 vCPU-minutes."]}}